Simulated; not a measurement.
{"formula": "RbLiPdF6", "space_group": "P312", "property": "relaxed structure and formation energy", "method": {"name": "r²SCAN", "program": "dft", "known_error": "On oxides and halides in our tests, it missed measured formation enthalpies by 0.07 eV per atom and volumes by 1% on average. Its competing phases and elements may have used any of our builds. Put on one zero, their energies agreed within 0.13 meV per atom in nine of ten, but about one magnetic run in fifty ended in another state."}, "notes": ["A learned potential took the relaxation's first steps, and DFT finished it. No distortion of lower symmetry was looked for, except any that an order of spins or orbitals brings, so the crystal may be unstable against one.", "The hull is built from a list of measured and predicted phases of these elements, in the same method. Most of those were relaxed by a learned potential and then loosely by DFT, which in a few left the potential's cell as it was.", "In our tests the cohesive energies of 22 transition metals missed by 0.4 eV per atom on average, and a compound carries its elements' errors in proportion.", "The formation energy is relative to bcc Rb, bcc Li, fcc Pd (ferromagnetic in r²SCAN, unlike the real metal; the moments lower that metal by about 10 meV per Pd atom) and F₂ molecules.", "Our list of phases has no other structure of this formula, so none was compared.", "In our tests on compounds of Rh, Ir, Pd, Pt or Au with oxygen or a halogen, the gap in r²SCAN was typically 30 to 50% narrower than HSE06's, which may itself be too wide."], "values": {"formation_energy_eV_per_atom": -2.295, "energy_above_hull_meV_per_atom": 23, "cohesive_energy_eV_per_atom": 3.6, "band_gap_eV": 2.81, "gap_is_direct": false, "least_direct_gap_eV": 2.85, "density_g_per_cm3": 3.57, "volume_Å3_per_atom": 16.17, "magnetic_order": "none", "dimensions_of_bonding": 3, "is_polar": false, "nearest_neighbours_Å": {"Pd–F": 1.92, "Li–F": 2.04, "Rb–F": 2.77}, "neighbours": {"Rb": "6 F at 2.77 Å", "Li": "6 F at 2.04 Å [LiF₆ octahedron, angles 78 to 95°]", "Pd": "6 F at 1.92 Å [PdF₆ octahedron, angles 85 to 93°]", "F": "1 Pd at 1.92 Å, 1 Li at 2.04 Å and 1 Rb at 2.77 Å"}, "shortest_distances_of_other_pairs_Å": {"Li–Pd": 3.0}, "lowest_mixture_of_other_formulas": [{"formula": "Li2PdF6", "space_group": "P4_2/mnm", "share_of_atoms": 0.5, "formation_energy_eV_per_atom": -2.296, "structure_is_from": "the Materials Project"}, {"formula": "Rb2PdF6", "space_group": "Fm-3m", "share_of_atoms": 0.5, "formation_energy_eV_per_atom": -2.34, "structure_is_from": "the Materials Project"}], "energy_above_that_mixture_meV_per_atom": 23}, "structure": {"cell": {"a": 5.202, "c": 6.21}, "sites": [["Rb", "1a", 0, 0, 0], ["Li", "1d", "1/3", "2/3", 0.5], ["Pd", "1f", "2/3", "1/3", 0.5], ["F", "6l", 0.3729, 0.0182, 0.6737]], "relaxed_in": "r²SCAN", "before_relaxation": {"source": "a calculated one from the Alexandria database", "space_group": "P312", "cell": {"a": 5.344, "c": 6.197}, "sites": [["Rb", "1a", 0, 0, 0], ["Li", "1d", "1/3", "2/3", 0.5], ["Pd", "1f", "2/3", "1/3", 0.5], ["F", "6l", 0.3765, 0.0195, 0.6772]]}}, "notes_on_the_results": {"notes": ["Through its 6 F, Li shares edges with 3 Pd. Through its 6 F, Pd shares edges with 3 Li. That count leaves out Rb.", "No moments survive from a start with parallel spins.", "The band gap is indirect, from M to a point near k = (0.66, −0.33, 0.06). The least direct gap lies at a point near k = (0.56, −0.28, 0.13). Here k is in the reciprocal axes of the conventional cell."]}, "run_times": {"relaxation_and_ground_state": ["The learned potential PET-MAD, first guess at the structure, which DFT may not use (9 atoms): 10 s on 4 vCPUs (AMD EPYC).", "r²SCAN single point, 2 runs (9 atoms): 9 s (294 k-points) and 13 s (81 k-points, spin-polarised) on 4 vCPUs.", "r²SCAN relaxation (9 atoms, 81 k-points, 3 steps): 9 s on 4 vCPUs (AMD EPYC).", "r²SCAN single point with band energies, 3 runs (9 atoms, 81 k-points): from 7 s (bands at 68 k-points) to 12 s (bands at 37 k-points) on 4 vCPUs (AMD EPYC), summing to 27 s.", "Together these used 4.5 vCPU-minutes."]}}